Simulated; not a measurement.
{"formula": "Li2MnGeSe4", "space_group": "Pmn2_1", "property": "electric field gradients and quadrupole couplings", "method": {"name": "r²SCAN", "program": "dft", "known_error": "In our tests on 74 crystals, none a known magnet or with a U, 83 quadrupole couplings lay typically 10% from the measured ones, but small ones can be far off, and in four salts with nearly degenerate d orbitals Fe's Mössbauer splittings were mostly 1.6 to 3 times too large."}, "notes": ["The gradients are for atoms at rest. Vzz is the tensor's principal value of largest size. A coupling is the size of eQVzz/h, for the isotope's tabulated quadrupole moment Q (Stone, IAEA, INDC(NDS)-0833, 2021). A site's number counts its element's sites in the structure's order.", "The gradients are those of the magnetic state, whose order, uneven filling of the orbitals or slight distortion can give a site a gradient or an asymmetry that the structure's symmetry forbids. Where it makes a site's atoms differ, the largest is given. An NQR line leaves out the hyperfine field of that order, which would split it.", "The remaining notes are on the crystal's structure and ground state.", "The crystal lies 5 meV per atom above another structure of this formula, one built by analogy with a form of Li₂ZnGeSe₄, in space group Pc.", "r²SCAN can choose the wrong magnetic order, or give one to a crystal that really has none."], "caution": "The crystal's structure or ground state is in some doubt; see the notes after the results.", "values": {"sites": {"Li": {"Vzz_1e21_V_per_m2": -0.041, "asymmetry": 0.61, "isotope": "7Li", "quadrupole_coupling_size_MHz": 0.04, "highest_NQR_line_MHz": 0.021}, "Mn": {"Vzz_1e21_V_per_m2": 1.17, "asymmetry": 0.15, "Vzz_axis": "at 67° to its shortest bond (to Se)", "isotope": "55Mn", "quadrupole_coupling_size_MHz": 9.32, "highest_NQR_line_MHz": 2.78}, "Ge": {"Vzz_1e21_V_per_m2": -0.56, "asymmetry": 0.59, "isotope": "73Ge", "quadrupole_coupling_size_MHz": 2.66, "highest_NQR_line_MHz": 0.43}, "Se1": {"Vzz_1e21_V_per_m2": 35.3, "asymmetry": 0.43}, "Se2": {"Vzz_1e21_V_per_m2": 35.1, "asymmetry": 0.41}, "Se3": {"Vzz_1e21_V_per_m2": 34.1, "asymmetry": 0.33}}}, "structure": {"cell": {"a": 8.031, "b": 7.179, "c": 6.662}, "sites": [["Li", "4b", 0.2458, 0.1721, 0], ["Mn", "2a", 0, 0.3498, 0.4944], ["Ge", "2a", 0, 0.6676, 0.9992], ["Se", "2a", 0, 0.3596, 0.877], ["Se", "2a", 0, 0.6761, 0.3543], ["Se", "4b", 0.2387, 0.8302, 0.8831]], "relaxed_in": "r²SCAN", "starting_structure": "a calculated one from the Alexandria database"}, "ground_state": {"method": "r²SCAN", "program": "dft", "energy_above_hull_meV_per_atom": 5, "magnetic_order": "antiferromagnetic"}, "notes_on_the_results": {"notes": ["Among the atoms of Mn, Vzz lies along 2 different directions.", "By Löwdin's projections, Mn's d orbitals hold 5.33 electrons, and dxy + dx²−y² − (dxz + dyz)/2 − dz² is +0.02, with z along the axis of Vzz. These counts move charge from anions to cations, so they compare only between sites with like neighbours, and to about 0.03 electron. A positive imbalance makes Vzz more positive, but uneven p orbitals, which aren't counted, often outweigh it.", "The remaining notes are on the crystal's structure and ground state.", "Without a U, the gap in r²SCAN of a compound with moments on an open d shell can be several times too narrow."]}, "run_times": {"this_property": ["r²SCAN single point with electric field gradients (32 atoms, 54 k-points, spin-polarised): 41 s on 16 vCPUs (AMD EPYC).", "r²SCAN single point (32 atoms, 54 k-points, spin-polarised): 3.2 min on 16 vCPUs (Intel Xeon).", "Together these used 62 vCPU-minutes."]}}